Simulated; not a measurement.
{"formula": "CsAg3Se2", "space_group": "P-3m1", "property": "relaxed structure and formation energy", "method": {"name": "r²SCAN+rVV10", "program": "dft"}, "notes": ["A learned potential took the relaxation's first steps, and DFT finished it. No distortion of lower symmetry was looked for, except any that an order of spins or orbitals brings, so the crystal may be unstable against one.", "The hull is built from a list of measured and predicted phases of these elements, in the same method. Most of those were relaxed by a learned potential and then loosely by DFT, which in a few left the potential's cell as it was.", "In our tests the cohesive energies of 22 transition metals missed by 0.4 eV per atom on average, and a compound carries its elements' errors in proportion.", "The formation energy is relative to bcc Cs, fcc Ag and trigonal Se.", "r²SCAN+rVV10 puts Cu's and Ag's filled d levels too high, so such a compound's gap is typically 0.6 to 1.1 eV too narrow, and can close."], "values": {"formation_energy_eV_per_atom": -0.478, "energy_above_hull_meV_per_atom": 56, "cohesive_energy_eV_per_atom": 3.09, "band_gap_eV": 2.05, "gap_is_direct": false, "least_direct_gap_eV": 2.43, "density_g_per_cm3": 5.42, "volume_Å3_per_atom": 31.38, "magnetic_order": "none", "dimensions_of_bonding": 3, "is_polar": false, "nearest_neighbours_Å": {"Ag–Se": 2.5, "Cs–Se": 3.66}, "neighbours": {"Cs": "6 Se at 3.66 Å", "Ag": "2 Se at 2.50 Å (180° apart) and 4 Ag at 2.97 Å", "Se": "3 Ag at 2.50 Å and 3 Cs at 3.66 Å [SeAg₃Cs₃ octahedron, angles 73 to 109°]"}, "lowest_mixture_of_other_formulas": [{"formula": "CsAg5Se3", "space_group": "P4_2/mnm", "share_of_atoms": 0.5, "formation_energy_eV_per_atom": -0.399, "structure_is_from": "the Materials Project"}, {"formula": "Cs2Ag4Se3", "space_group": "C2/m", "share_of_atoms": 0.5, "formation_energy_eV_per_atom": -0.629, "structure_is_by_analogy": true}], "energy_above_that_mixture_meV_per_atom": 37}, "measured": ["Measured on CsAg3Se2 (C2/m): volume 26.02 Å³/atom (diffraction)."], "structure": {"cell": {"a": 5.94, "c": 6.162}, "sites": [["Cs", "1a", 0, 0, 0], ["Ag", "3f", 0.5, 0, 0.5], ["Se", "2d", "1/3", "2/3", 0.2053]], "relaxed_in": "r²SCAN+rVV10", "before_relaxation": {"source": "a calculated one from the Open Quantum Materials Database", "space_group": "P-3m1", "cell": {"a": 5.998, "c": 6.695}, "sites": [["Cs", "1a", 0, 0, 0], ["Ag", "3f", 0.5, 0, 0.5], ["Se", "2d", "1/3", "2/3", 0.2257]]}}, "notes_on_the_results": {"notes": ["The crystal lies 56 meV per atom above another structure of this formula, a measured one (COD 1509996) in space group C2/m. That structure has a formation energy of −0.534 eV per atom and 25.6 Å³ per atom, and is listed with 12 atoms in its primitive cell. On its own mesh of k-points, that structure's gap is 0.5 eV in r²SCAN+rVV10 (a full calculation, which looks between those k-points, may find it up to 1 eV narrower, or closed).", "No moments survive from a start with parallel spins.", "The band gap is indirect, from A to a point near k = (0, 0, 0.14). The least direct gap lies at a point near k = (0, 0, 0.21). Here k is in the reciprocal axes of the conventional cell."], "on_the_method": {"known_error": "On compounds with a large volume per atom in our tests, it missed measured formation enthalpies by 0.06 eV per atom and volumes by 1.7% on average. Its competing phases and elements may have used any of our builds. Put on one zero, their energies agreed within 0.13 meV per atom in nine of ten, but about one magnetic run in fifty ended in another state."}}, "run_times": {"relaxation_and_ground_state": ["The learned potential PET-MAD, first guess at the structure, which DFT may not use (6 atoms): 14 s on 4 vCPUs (AMD EPYC).", "r²SCAN+rVV10 single point, 2 runs (6 atoms): 11 s (4×4×4 k-mesh, spin-polarised) and 12 s (288 k-points) on 4 vCPUs (Intel Xeon).", "r²SCAN+rVV10 relaxation (6 atoms, 4×4×4 k-mesh, 6 steps): 16 s on 4 vCPUs (Intel Xeon).", "r²SCAN+rVV10 single point with band energies, 3 runs (6 atoms, 4×4×4 k-mesh): from 9 s (bands at 21 k-points) to 11 s (bands at 58 k-points) on 4 vCPUs (Intel Xeon), summing to 29 s.", "Together these used 5.5 vCPU-minutes."]}}